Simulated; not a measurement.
{"formula": "Sb(TeO3)Cl", "space_group": "Pnma", "property": "one free layer's structure and bands, and the energy to peel it off the crystal", "method": {"name": "r²SCAN+rVV10, with HSE06 for the gap that is marked so", "program": "dft", "known_error": "In our tests its exfoliation energies lay within the wide scatter of measurements for three crystals and 35% under the one measurement for a fourth, the gaps of 11 monolayers were on average a fifth narrower than tunnelling spectra give on a substrate (which itself narrows them), and the ionisation energies of three dichalcogenides were within 0.15 eV of the usual values on a substrate, so that with the narrow gaps their affinities came out 0.4 to 0.6 eV too large, while wide-gap BN's ionisation energy was 1.5 eV too small. Those tests were all without HSE06."}, "notes": ["X lies along the layer's a, and Y along its b.", "The layer's other figures leave out spin–orbit coupling.", "The shortest contact between the crystal's layers is O–O.", "The layer was relaxed with about 14 Å of vacuum between its images, keeping its symmetry, and wasn't tested for distortions or unstable vibrations. Its cell is converged to about 0.3% by its stress, with any steps made between relaxations in fixed cells.", "The space group and the ground state are the bulk crystal's, as are the sizes of the errors in the later notes, though their warnings about the method hold for the layer too.", "The remaining notes are on the crystal's structure and ground state.", "The gap in r²SCAN+rVV10 is typically 20 to 30% too narrow, by our tests."], "caution": "Some of these results are doubtful; see the notes after them.", "values": {"exfoliation_energy_meV_per_Å2": 36.7, "exfoliation_energy_meV_per_atom": 119, "layer_band_gap_eV": 3.76, "layer_gap_is_direct": null, "layer_least_direct_gap_eV": 3.8, "layer_least_direct_gap_at": "Γ", "layer_band_gap_hse06_eV": 4.51, "layer_band_gap_with_spin_orbit_eV": 3.71, "layer_ionisation_energy_eV": 6.64, "layer_electron_affinity_eV": 2.87, "layer_magnetic_order": "none", "layer_thickness_between_outermost_nuclei_Å": 3.88, "layer_strain_when_freed_percent": {"least": 0.3, "greatest": 1.1}, "layer_spacing_in_the_crystal_Å": 5.58, "shortest_contact_between_layers_Å": 2.79}, "structure": {"free_layer": {"layer_group_in_its_standard_setting": "pm2_1n", "cell": {"a": 5.466, "b": 7.216, "gamma": 90.0}, "columns": ["element", "x", "y", "height_Å"], "atoms": [["Sb", 0.0, 0.0358, -0.124], ["Sb", 0.5, 0.5359, 0.124], ["Te", 0.5, 0.1363, -1.94], ["Te", 0.0, 0.6363, 1.94], ["Cl", 0.0, 0.3555, -1.892], ["Cl", 0.5, 0.8555, 1.892], ["O", 0.2557, 0.9651, -1.453], ["O", 0.7443, 0.9651, -1.453], ["O", 0.5, 0.2568, -0.28], ["O", 0.0, 0.7568, 0.28], ["O", 0.2443, 0.4651, 1.453], ["O", 0.7557, 0.4651, 1.453]], "relaxed_in": "r²SCAN+rVV10"}, "bulk_crystal": {"cell": {"a": 11.17, "b": 5.409, "c": 7.197}, "sites": [["Sb", "4c", 0.2487, 0.25, 0.0773], ["Te", "4c", 0.4297, 0.25, 0.6761], ["Cl", "4c", 0.0787, 0.25, 0.4003], ["O", "4c", 0.2798, 0.25, 0.8003], ["O", "8d", 0.1249, 0.5027, 0.0075]], "relaxed_in": "r²SCAN+rVV10", "starting_structure": "a calculated one from the Materials Project"}}, "ground_state": {"method": "r²SCAN+rVV10", "program": "dft", "energy_above_hull_meV_per_atom": 0, "magnetic_order": "none"}, "notes_on_the_results": {"notes": ["The layer's gap comes out indirect, with its valence top at Γ and its conduction bottom at a point 0.7 of the way from Γ to Y, but by under 0.1 eV, too little for the method to settle.", "In HSE06, by the DFT code, at the same positions and without spin–orbit coupling, the layer's gap is 4.51 eV, direct or nearly so. The crystal's gap in HSE06 is 4.48 eV.", "In the DFT code's r²SCAN+rVV10, the layer's gap is 3.71 eV with spin–orbit coupling and 3.76 eV without."]}, "run_times": {"this_property": ["r²SCAN+rVV10 single point, 7 runs: from 18 s (12 atoms, 20 k-points, cell with vacuum) to 39 s (24 atoms, 60 k-points) on 4 vCPUs, summing to 2.7 min.", "r²SCAN+rVV10 relaxation in a fixed cell, 4 runs (12 atoms, 20 k-points, cell with vacuum): from 24 s (6 steps) to 33 s (5 steps) on 4 vCPUs (Intel Xeon), summing to 1.9 min.", "r²SCAN+rVV10 single point, 2 runs (12 atoms, cell with vacuum): 18 s (12 k-points) and 19 s (20 k-points) on 4 vCPUs (AMD EPYC).", "r²SCAN+rVV10 single point with band energies, 3 runs (12 atoms, cell with vacuum): from 13 s (20 k-points, bands at 24 k-points) to 16 s (20 k-points, bands at 35 k-points) on 16 vCPUs (AMD EPYC), summing to 43 s.", "r²SCAN+rVV10 single point with band energies (12 atoms, 16 k-points, bands at 12 k-points, cell with vacuum): 24 s on 4 vCPUs (AMD EPYC).", "HSE06 single point with band energies (12 atoms, 8 k-points, bands at 2 k-points, cell with vacuum): 17 s on 32 vCPUs (AMD EPYC).", "HSE06 single point with band energies (24 atoms, 18 k-points, bands at 2 k-points): 24 s on 16 vCPUs (AMD EPYC).", "r²SCAN+rVV10+SOC single point with band energies (12 atoms, 12 k-points, bands at 15 k-points, cell with vacuum): 25 s on 16 vCPUs (AMD EPYC).", "Together these used 56 vCPU-minutes."]}}